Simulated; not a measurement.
{"formula": "Sr5Rh3", "space_group": "P6_3/mcm", "property": "electric field gradients and quadrupole couplings", "method": {"name": "r²SCAN", "program": "dft", "known_error": "In our tests on 74 crystals, 83 quadrupole couplings of various elements lay typically 10% from the measured ones, and within 25% four times in five, though small ones can be far off."}, "notes": ["The gradients are for atoms at rest. Vzz is the tensor's principal value of largest size. A coupling is the size of eQVzz/h, for the isotope's tabulated quadrupole moment Q (Stone, IAEA, INDC(NDS)-0833, 2021). A site's number counts its element's sites in the structure's order."], "caution": "Some of these results are doubtful; see the notes after them.", "values": {"sites": {"Sr1": {"Vzz_1e21_V_per_m2": 5.16, "asymmetry": 0.0, "Vzz_axis": "along c (towards a neighbouring Sr)", "isotope": "87Sr", "quadrupole_coupling_size_MHz": 38.1, "highest_NQR_line_MHz": 6.34}, "Sr2": {"Vzz_1e21_V_per_m2": 2.03, "asymmetry": 0.12, "Vzz_axis": "at right angles to c (towards a neighbouring Rh)", "isotope": "87Sr", "quadrupole_coupling_size_MHz": 15.0, "highest_NQR_line_MHz": 2.49}, "Rh": {"Vzz_1e21_V_per_m2": -4.75, "asymmetry": 0.45}}}, "structure": {"cell": {"a": 8.804, "c": 6.834}, "sites": [["Sr", "4d", "1/3", "2/3", 0], ["Sr", "6g", 0.2653, 0, 0.25], ["Rh", "6g", 0.6102, 0, 0.25]], "relaxed_in": "r²SCAN", "starting_structure": "a calculated one from the Open Quantum Materials Database"}, "ground_state": {"method": "r²SCAN", "program": "dft", "energy_above_hull_meV_per_atom": 82, "magnetic_order": "none"}, "notes_on_the_results": {"notes": ["At Rh, a coarser mesh of k-points may change the gradient by up to a quarter, or by 0.04 × 10²¹ V/m² where it is small."]}, "run_times": {"this_property": ["r²SCAN single point with electric field gradients, 2 runs (16 atoms): 9 s (640 k-points) and 18 s (288 k-points) on 16 vCPUs."]}}